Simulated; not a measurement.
{"fragment": "SiO", "formula": "SiO", "covered_by": "Si*, 16 in the cell, or 15.7 a nm²", "face": "Ru(0001)", "about": "Part of a network of reactions for the thermal atomic layer deposition of Ru on itself. The slab was cut from the crystal at rev-vdW-DF2's lattice (a = 2.711, c = 4.276 Å), and is 6.4 Å thick, with its lowest 50% of atoms held. In rev-vdW-DF2's tests of this slab with Cl, CO and an adatom, a finer k-mesh than the energies' moved an energy of adsorption by up to 0.01 eV (0.5%), a wider cell (where the site was the same) by 0.01 eV (0.6%), and more held layers by 0.07 eV (3.3%), where the percentages are of those energies' mean size.", "method": "Plane-wave PAW DFT in our DFT code. rev-vdW-DF2 made the structures and vibrations, from starts that learned potentials proposed, and r²SCAN+rVV10, optB88-vdW and RPBE are single points on those structures. optB88-vdW is close kin to rev-vdW-DF2, so their agreement shows little. RPBE has no dispersion, so it binds large fragments too weakly, to the slab and to each other. A star marks what is adsorbed. Energies are electronic, with no zero-point energy unless they say so. PET-MAD ran with D3 dispersion. The slab is Ru64, with its lowest 32 atoms held, in a cell of 1.02 nm² by 22.5 Å, with a dipole correction. Its k-mesh is 2×2 shifted for structures and 3×3 shifted for energies, which are extrapolated from a Gaussian smearing of 0.2 eV. Each energy had a search for lower electronic states. rev-vdW-DF2's also tested for a magnet, and the other methods have spin only where it found one. In a bond or a structure the slab's atoms are marked (s) and the layer's (l), and z is from the slab's highest atom under the layer alone. Atoms count as bonded within 1.22 times the sum of their covalent radii plus 0.1 Å, and hollows of different stacking aren't told apart. Wavenumbers are with the slab held still, so by the reduced mass the stretch of a bond to one of its atoms is too low, by up to about half where that atom is much the lighter. The layer is held still too, so the stretch of a heavy atom's bond to one of its light atoms can be several times too low. The layer serves as the surface. Its atoms stay near their places in the lowest arrangement found in which all touch the slab, and none of the slab's moves by over about 1.8 Å. Each energy is taken against that layer alone. Whatever the equation names is added to the whole layer. Whether such a layer would form, or last at a process's temperature, isn't tested here.", "the_layer_alone_in_rev-vdW-DF2": {"copies_by_their_bonds": {"Si to 3 Ru": 16}, "contacts_of_bonding_length_between_copies": {"Si–Si": 48}}, "known_errors": ["Against 9 binding energies of H, O and small molecules on Ru, Rh and Ir, derived from measurements, the mean absolute error was 0.33 eV (29% of the mean size) in rev-vdW-DF2, 0.49 (43%) in r²SCAN+rVV10, 0.33 (29%) in optB88-vdW and 0.29 (25%) in RPBE. In rev-vdW-DF2, all of them were too strong. RPBE's error is mostly that of NH₃ and two alkanes, which it binds too weakly or not at all. In rev-vdW-DF2, 7 differences between them of over 0.2 eV (0.61 on average) were 25% off, and 100% had the right sign. So rev-vdW-DF2 missed our pass mark (0.2 eV and 25%, with differences under 50% off and 85% right in sign). Trends between faces are barely tested. No measured case had a halogen, a precursor or a large ligand, or was on Mo or a compound.", "No measured case had B, Si, P, a bare cluster or a C–C scission, and the error in an energy of formation grows with each atom.", "That check is of clean faces. Among spectators only two values were checked, water's binding among O on Ru and CO's barrier to burning among O on Rh (with 0.44 of a layer, against the measured 0.5), and the mean absolute error was 0.18 eV (20% of the mean size) in rev-vdW-DF2, 0.33 (37%) in r²SCAN+rVV10, 0.18 (21%) in optB88-vdW and 0.27 (30%) in RPBE. These are too few for a pass.", "A lower arrangement may exist. A fragment that is no step's reactant has seldom had such a start.", "Of 161 random states and tops on covered faces, a search twice as long from another seed found one lower by over 0.1 eV for 29 (18%), by 1.12 eV at most, and only a higher one for 25. It found one for 1 of the 2 that had none.", "In 14 random cases with no spin in the narrower cells, VASP's r²SCAN+rVV10 gave the saddles' heights over their two ends within 0.008 eV of this program's on average (1.0% of their mean size), and 0.04 eV at worst."], "search": "The learned potential PET-MAD relaxed 40 starts, and then 16 changes to the lowest. Another learned potential relaxed the lowest again, with more starts. DFT relaxed 3 of the proposed structures.", "reaction": "SiO(g) → SiO*", "its_energy_eV": {"covered": {"rev-vdW-DF2": -2.7, "r²SCAN+rVV10": -3.29, "optB88-vdW": -2.62, "RPBE": -2.05, "range": "1.24 eV, 47% of their mean size (0.67 eV without RPBE)", "signs": "agree"}, "clean": {"rev-vdW-DF2": -2.79, "r²SCAN+rVV10": -3.29, "optB88-vdW": -2.68, "RPBE": -2.14}}, "rise_from_the_clean_face_eV": {"rev-vdW-DF2": 0.09, "r²SCAN+rVV10": 0.0, "optB88-vdW": 0.06, "RPBE": 0.09, "range": "0.09 eV, of values near zero (0.09 eV without RPBE)", "signs": "too near zero to tell"}, "in_rev-vdW-DF2": {"bonded": "O to 1 Si; Si to 3 Si", "bonded_on_the_clean_face": "O to 1 Ru; Si to 3 Ru", "bonds_to_the_slab_Å": {"O1–Si(l)": [1.66], "Si2–Si(l)": [2.51, 2.51, 2.89]}, "own_bonds_Å": {"O1–Si2": 1.73}, "bader_charge_e": -0.64, "bader_charges_e": {"O1": -1.6, "Si2": 0.96}, "work_function_eV": {"the_layer_alone": 5.33, "with_it": 5.32}, "structure_Å": "O1 0.00 0.00 3.52; Si2 1.45 0.84 3.96; Si(l) -0.30 -0.16 1.89; Si(l) 2.62 -0.06 1.93; Si(l) 1.26 2.32 1.94"}, "doubts": ["Some of these results are doubtful; see the notes after them."], "notes_on_the_results": {"doubts": ["The layer itself may not last. In rev-vdW-DF2 a structure of it in which a copy rose out of contact with the slab lay 0.62 eV lower, and was set aside."]}, "run_times": ["a search for a fragment's layers with the learned potential PET-MAD (86 atoms): 1,168 s on 16 vCPUs (AMD EPYC).", "anneals by molecular dynamics, and relaxations with a learned potential, and not DFT (80 atoms): 99 s on one shared H100.", "relaxations with a learned potential, and not DFT, 2 runs (80 to 82 atoms): 1 to 6 s each on one shared H100.", "rev-vdW-DF2 relaxation of a slab in our DFT code, 7 runs (80 to 82 atoms): 40 to 152 s each on 16 vCPUs (AMD EPYC, Intel Xeon).", "rev-vdW-DF2 single point on a slab in our DFT code, with a search for lower electronic states, 3 runs (80 to 82 atoms): 19 to 393 s each on 16 vCPUs (AMD EPYC).", "a search for a fragment's poses with the learned potential PET-MAD (82 atoms): 230 s on 16 vCPUs (Intel Xeon).", "r²SCAN+rVV10 single point on a slab in our DFT code, with a search for lower electronic states, 2 runs (80 to 82 atoms): 103 to 420 s each on 16 vCPUs (AMD EPYC, Intel Xeon).", "optB88-vdW single point on a slab in our DFT code, with a search for lower electronic states, 2 runs (80 to 82 atoms): 30 to 68 s each on 16 vCPUs (AMD EPYC, Intel Xeon).", "RPBE single point on a slab in our DFT code, with a search for lower electronic states, 2 runs (80 to 82 atoms): 25 to 70 s each on 16 vCPUs (AMD EPYC, Intel Xeon).", "rev-vdW-DF2 force constants of an adsorbate by finite differences in our DFT code (82 atoms): 227 s on 16 vCPUs (AMD EPYC)."]}